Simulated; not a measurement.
{"material": "amorphous B₆₅Na₃₅ oxide", "nominal_atomic_percent": {"B": 30.23, "Na": 16.28, "O": 53.49}, "how_its_cells_were_made": "The learned potential PET-MAD-S 1.6 cooled 6 melts of about 100 atoms (starting temperature 2000 to 2500 K) at 56 to 69 K/ps, with its pressure corrected to DFT's, to 45% of their starting temperature, and then to 300 K in a few ps. VASP, in r²SCAN+rVV10 without spin, then relaxed each glass's atoms and volume at 0 K. Springs kept the hot anions from pairing. So fast a quench leaves more disorder than a real glass has, and the composition may really crystallise or unmix.", "caution": "Some of these results are doubtful; see the notes after them.", "cells": 6, "density": {"method": "The volume that VASP's r²SCAN+rVV10 gave after the learned potential's quench.", "known_error": "It was 4% from the measured density (root mean square) in 45 oxide glasses and dense films.", "g_per_cm3": 2.22}, "thermal_conductivity": {"method": "Calculated by the harmonic theory of Allen and Feldman, in r²SCAN+rVV10 without spin, by our plane-wave PAW DFT code. That relaxed each cell's atoms again at its volume, to 0.003 eV/Å, and found its force constants by perturbation theory, at 500 eV and Γ. They were interpolated to 4×4×4 wavevectors, with the long-ranged forces of the Born charges. A mode's diffusivity sums its couplings to the others by the heat flux, and we gave that sum's delta function a Gaussian's standard deviation of 1.6 to 1.7 meV, which is four spacings of the lower half of the modes. The modes have Bose–Einstein statistics, and the structure is frozen at every temperature. Anharmonicity, the long free paths of sound waves, any electrons' heat and a film's interfaces are left out.", "known_error": "It usually reads low, and it failed its check on films. For about 55 bulk oxide glasses at room temperature, it gave a median 0.8 of the measured value, and 0.65 to 1.1 for eight in ten. About a quarter of those were measured as diffusivities, which we multiplied by our own heat capacities. For 19 oxide and nitride films the median was 0.8 too, but that range was 0.5 to 1.6, and it predicted the changes between one laboratory's films no better than assuming none. In–Zn and In–Ga–Zn oxides read 0.45 to 0.75, and no oxide of Hf or Zr could be checked. Other temperatures are nearly unchecked, and the cold values can be much lower still, as Si₃N₄'s was at 100 K.", "numerical_tests": "In tests on three to fourteen oxide cells each, other k-points, a higher cutoff or HSE06 moved the value at 300 K by under 2%. Twice the atoms moved Al₂O₃'s by 2%, and SiO₂'s by −1 ± 8%. VASP's force constants, with our own sum, agreed within 3% in two cells.", "cautions": ["Some of these results are doubtful; see the notes after them."], "at_300_k_w_per_m_k": 0.615, "its_standard_error_over_the_cells": 0.03, "by_cell_at_300_k_w_per_m_k": {"1": 0.525, "2": 0.653, "3": 0.688, "4": 0.596, "5": 0.674, "6": 0.555}, "thermal_diffusivity_at_300_k_mm2_per_s": 0.294, "by_temperature_w_per_m_k": {"100 K": 0.36, "150 K": 0.455, "200 K": 0.52, "250 K": 0.572, "300 K": 0.615, "400 K": 0.681, "500 K": 0.728, "600 K": 0.762}, "notes_on_the_results": {"cautions": ["In cells 3, 5 and 6, some interpolated modes away from Γ are imaginary, and are left out."]}}, "minimum_thermal_conductivity": {"method": "Cahill and Pohl's formula, for comparison, with the speeds of sound from Voigt's averages of VASP's r²SCAN+rVV10 elastic constants. For those a learned potential proposed how the ions follow a strain.", "known_error": "For about 75 oxides and nitrides, the value at 300 K was a median 1.0 times the measured one, and 0.7 to 1.6 for eight in ten. Such cells' Young's moduli average about a fifth under the measured ones, so the speeds are probably a tenth low.", "longitudinal_and_transverse_speeds_km_per_s": [4.67, 2.44], "at_300_k_w_per_m_k": 0.94, "at_high_temperature_w_per_m_k": 1.0}, "thermodynamics": {"method": "Our harmonic sums over the same r²SCAN+rVV10 modes of our DFT code, at constant volume.", "known_error": "They weren't checked against measurements. They leave out anharmonicity, expansion, the glass transition and the configurational entropy.", "heat_capacity_j_per_g_k": {"100 K": 0.412, "150 K": 0.583, "200 K": 0.722, "250 K": 0.839, "300 K": 0.94, "400 K": 1.1, "500 K": 1.22, "600 K": 1.3}, "vibrational_entropy_at_300_k_j_per_k_and_mole_of_atoms": 16.0, "zero_point_energy_mev_per_atom": 110.0}, "vibrations": {"method": "Our sums over the same harmonic r²SCAN+rVV10 modes and Allen–Feldman diffusivities of our DFT code, with the cells pooled. A participation ratio is 1 where all atoms share a mode's energy equally.", "known_error": "They weren't checked against measurements. In four cells of various glasses, VASP's wavenumbers agreed within about 5 cm⁻¹ (root mean square). So small a cell describes the lowest band poorly, and overstates a localised mode's participation ratio.", "columns": ["per cent of the modes", "their mean diffusivity in mm²/s", "per cent of the conductivity at 300 K", "their mean participation ratio at Γ", "per cent of the infrared intensity at Γ, by the Born charges of every cell"], "by_wavenumber_per_cm": {"0 to 100": [8.6, 0.563, 27.8, 0.34, 0.5], "100 to 200": [16.1, 0.356, 31.7, 0.31, 1.8], "200 to 300": [12.5, 0.26, 16.8, 0.25, 2.5], "300 to 400": [7.2, 0.174, 5.8, 0.28, 1.1], "400 to 500": [6.1, 0.145, 3.5, 0.29, 0.7], "500 to 600": [6.6, 0.205, 4.5, 0.32, 1.9], "600 to 700": [7.6, 0.166, 3.5, 0.27, 3.1], "700 to 800": [7.0, 0.134, 2.1, 0.21, 4.0], "800 to 900": [3.6, 0.256, 1.5, 0.24, 5.5], "900 to 1000": [3.7, 0.201, 1.0, 0.2, 6.4], "1000 to 1100": [3.8, 0.184, 0.7, 0.17, 14.1], "1100 to 1200": [3.6, 0.141, 0.4, 0.13, 13.0], "1200 to 1300": [2.6, 0.129, 0.2, 0.1, 9.8], "1300 to 1400": [4.0, 0.161, 0.2, 0.11, 14.6], "1400 to 1500": [4.1, 0.229, 0.2, 0.12, 14.6], "1500 to 1600": [2.4, 0.178, 0.1, 0.08, 4.8], "1600 to 1700": [0.1, 0.072, 0.0, 0.02, 0.3], "1900 to 2000": [0.1, 0.013, 0.0, 0.02, 0.4], "2000 to 2100": [0.3, 0.023, 0.0, 0.02, 1.1]}}, "dielectric_response": {"method": "Perturbation theory in r²SCAN+rVV10 by our DFT code, on a shifted 2×2×2 mesh, with the ions' part from the harmonic modes at Γ. One soft mode can dominate that part in a cell, so these are medians over every cell.", "known_error": "These weren't themselves checked against measurements. In 356 oxide cells both constants were a median 2% above those of a method in VASP, whose static constant erred by about 25% against measured oxides. That one was 1.6 to 1.8 times too high for five of nine films with much La or Zr, and only 0.4 to 0.6 of the four highest measured constants, those of Nb₂O₅, SrTa₂O₆, LaLuO₃ and a bismuth borate.", "electronic_dielectric_constant": 2.27, "static_dielectric_constant": 6.01, "mean_born_charges_e": {"B": 2.06, "Na": 1.08, "O": -1.49}}, "notes_on_the_results": {"caution": ["In these cells, as last relaxed in r²SCAN+rVV10 by our DFT code, boron has only two neighbours within 2 Å at 7 of 181 sites. The learned potential's fast quench often leaves such atoms, which a real glass needn't have. In r²SCAN+rVV10, cells with them typically have a harmonic mode at 1,800 to 2,100 cm⁻¹, which cells without them lack."]}, "run_times": ["r²SCAN+rVV10 relaxation, perturbation theory with a field and Allen–Feldman sums in our DFT code, 6 runs (99 to 103 atoms): 336 to 398 s each on 16 vCPUs (AMD EPYC)."]}